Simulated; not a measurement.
{"formula": "Sr4P2O", "space_group": "I4/mmm", "property": "lattice thermal conductivity", "of": {"temperature_K": 300}, "method": {"name": "harmonic phonons by finite displacements in r²SCAN+rVV10", "program": "Our DFT code for the forces and phonopy 4.13 for the interpolation, with our own scripts for the force constants and sums", "known_error": "In our tests of r²SCAN, 11 of 136 crystals with a measured structure had an imaginary mode, and in 7 crystals whose lowest mode was at 20i to 73i cm⁻¹, VASP's lay within 9 cm⁻¹ of it."}, "notes": ["Wavevectors q are in the reciprocal axes of the conventional cell.", "The remaining notes are on the crystal's structure and ground state.", "The gap in r²SCAN+rVV10 is typically 20 to 30% too narrow, by our tests."], "caution": "Some of these results are doubtful; see the notes after them.", "structure": {"cell": {"a": 4.785, "c": 15.935}, "sites": [["Sr", "4c", 0, 0.5, 0], ["Sr", "4e", 0, 0, 0.1748], ["P", "4e", 0, 0, 0.3647], ["O", "2a", 0, 0, 0]], "relaxed_in": "r²SCAN+rVV10", "starting_structure": "a calculated one from the Materials Project"}, "values": {"conductivity_W_per_m_K": null}, "ground_state": {"method": "r²SCAN+rVV10", "program": "our DFT code", "energy_above_hull_meV_per_atom": 0, "magnetic_order": "none"}, "notes_on_the_results": {"notes": ["No conductivity was calculated, since the Boltzmann equation needs every phonon to be real.", "There are imaginary modes at 1 of the 4 wavevectors that were calculated. The lowest calculated mode is 22i cm⁻¹ at q = (1/2, 1/2, 0). It has 97% of its kinetic energy on Sr. Sr moves furthest. So the crystal would probably distort at 0 K, unless zero-point motion prevents it. Heat can make such a structure stable, which harmonic phonons can't show."]}, "run_times": {"this_property": ["Our DFT code, r²SCAN+rVV10 single point (7 atoms, 200 k-points): 10 s on 4 vCPUs (AMD EPYC).", "Our DFT code, r²SCAN+rVV10 single point, 24 runs: from 8 s (7 atoms, 200 k-points) to 27 s (14 atoms, 100 k-points) on 16 vCPUs, summing to 5.8 min.", "Our DFT code, r²SCAN DFPT permittivity and Born charges with their ground state (7 atoms, 100 k-points, 600-point k-mesh for the density and further k-points of its own for the field's response): 85 s on 4 vCPUs (Intel Xeon 6975P-C).", "phonopy, phonon spectrum and thermal properties from given force constants (7 atoms): 2 s on 4 vCPUs (AMD EPYC).", "phonopy, phonon density of states from given force constants (7 atoms): 2 s on 4 vCPUs (AMD EPYC).", "Together these used 99 vCPU-minutes."]}}